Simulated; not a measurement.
{"film": "amorphous In–Zn oxide (In:Zn = 1:3)", "defect": "one H in an oxygen vacancy", "method": "Plane-wave PAW DFT in VASP 6.6.1, with the potentials In_d, Ga_d_GW, Zn, O and H, at 450 eV, in a periodic amorphous cell of about 72 metal atoms, made self-consistent at the one k-point (¼, ¼, ¼). Each run begins with a rough one in PBEsol, which in a charged cell gives a BRMIX warning, as it starts from neutral atoms. Every run is a single point at a structure that r²SCAN relaxed in our DFT code, in a cell that a learned potential had quenched. A defect's structure is a minimum from a search about one site. It needn't be the lowest there, nor its charge the stable one. The cell has one defect for about 100 O, and a uniform background cancels any charge. Its O are matched to the perfect film's by the least movement, which also names any vacant site, and a distance from the defect is from the nearest of that site and its H. r²SCAN and LAK are meta-GGAs, and HSE06 is a screened hybrid. A quadrupole coupling, as NMR sees it, is C_Q = eQV_zz/h, where V_zz is the largest principal value in size of the electric field gradient at the nucleus, with the atoms at rest and no spin. η is that tensor's asymmetry, from 0 to 1, and near 1 the sign of C_Q means little. Q is 2.85783 for ²H, −25.58 for ¹⁷O, 772 for ¹¹⁵In, 107 for ⁷¹Ga and 122 for ⁶⁷Zn, in mb (Pyykkö, Mol. Phys. 116, 1328, 2018), the last good to 8%. The cores are frozen, so their polarisation is left out. The atoms described are any H, any hydroxyl's O, the nearest metal to any H on metal and, where electrons are trapped, the nearby metal or pair of metals whose spheres gain most s electrons in r²SCAN. Beside an H, those must also match the metals that hold the electrons in our DFT code. If that leaves no O or no metal, the most changed one is added, which is that within 4 Å whose 1s level the defect moves most, up or down. In, Ga and Zn count as bonded to O within 2.65, 2.35 and 2.5 Å, and to H within 2.45, 2.2 and 2.25, and H to O within 1.3.", "film's_making": "The film is modelled by 7 cubic, periodic and stoichiometric cells of 153 atoms, with no surface and no hydrogen of their own. A learned potential cooled each from a melt, at 30 K/ps from 1,900 to 700 K, at no pressure. Most compositions were cooled more slowly, but those like this one then tend to crystallise. 3 more of this film's cells were dropped for beginning to crystallise. r²SCAN relaxed the cells to zero pressure, though a cube keeps a shear stress of about 1 GPa, and aged them: it put a vacancy (neutral, and +2) or a proton at each O, or a hydride beside each metal atom, relaxed, undid that and relaxed again, and kept any form that was over 0.04 eV lower with no O–O or metal–metal bond. A wider search can still find lower ones. A sputtered or ALD film isn't made so, and its structure may differ.", "known_errors": "Against PySCF's r²SCAN with all electrons in 11 small molecules, the gradients at In, Ga and Zn were on average 10 to 12% too small with the usual potentials, and 2 to 4% with semicore ones, which free the next s and p shells. With either they were about 4% too small at O, and 3% too large at H. In four cells of amorphous InGaZnO₄, semicore potentials raised In's by 10%, Ga's by 9% and Zn's by 4%. No value here is corrected for that. In five defects' cells with the usual potentials, a cutoff of 600 eV or four k-points moved an element's in r²SCAN by under 1% on average. No larger cell was tried, and no second code has repeated a film.", "lab_check": "Against seven measured couplings of Zn, Ga and O in crystalline oxides and hydroxides, r²SCAN's median miss was 20%, which misses our bar of 15%, LAK's 20% and HSE06's 18%. r²SCAN's were 20 to 26% too small at three Ga, 43% at the one Zn, and up to 17% too large at three O. With semicore potentials, which we tried afterwards, its median miss was 18%. We found none at In or H, or in a film.", "series": "Quadrupole couplings: single H atoms in oxygen vacancies in amorphous In–Zn oxide (In:Zn = 1:3)", "cell": {"name": "cell 5, site 72", "atoms_with_no_defect": "In18 Zn54 O81", "side_Å": 12.4, "film's_density_g/cm³": 6.03}, "charge": "−1", "hydrogen_is": "H on metal", "metals_about_the_vacant_site_in_the_perfect_film": "Zn4", "atoms_within_4_Å_of_the_defect_or_described_below,_by_their_numbers_in_this_cell,_xyz_in_Å": "the vacant site: 1.48 -3.11 0.00; H 152: 0.00 0.00 0.00; Zn 37: 0.93 -0.72 1.13; Zn 59: 0.53 0.78 -1.37; In 3: 3.17 -2.61 0.08; Zn 50: 0.12 -2.80 -1.27; Zn 23: 2.15 -4.88 -0.21; O 126: -1.29 -1.90 -0.34; Zn 39: -2.43 -0.59 0.38; O 151: 0.73 2.48 -0.18; O 142: 1.63 -5.01 1.85; O 141: 1.43 -5.29 -1.90; O 74: 2.93 -0.67 0.61; O 119: 0.53 -2.00 2.57; O 114: 1.48 0.59 2.54; O 102: 0.72 -1.52 -2.60; O 109: 3.83 -2.50 -1.96; Zn 42: 1.64 -3.48 3.12; O 112: 2.40 1.14 -1.86; O 135: -0.61 1.13 -2.98; O 146: -1.20 -4.21 -1.73; O 140: -2.82 0.87 1.72; In 16: -1.23 3.29 0.25; In 8: 1.40 2.59 1.96; Zn 71: 2.42 -2.04 -3.25; O 149: 3.78 -5.95 0.05; O 100: -0.67 2.90 2.23; O 133: -3.54 0.08 -1.17; Zn 65: 3.66 0.84 -0.40; Zn 56: -0.80 -0.79 -3.61; Zn 69: -1.54 1.49 3.13; O 130: 5.26 -2.82 0.66; O 125: 3.44 -2.80 3.39; Zn 52: -1.35 -2.15 3.04", "about_this_form": ["In r²SCAN this form's highest filled level lies over the conduction edge or within 0.3 eV of it, so in a larger cell the band may take its electrons.", "Its H is bonded as at charge +1, and metals nearby trap the two further electrons. Except in Ga-rich films with no In, such forms nearly always lie over their site's form at +1 in HSE06, even with the Fermi level at the conduction edge."], "nuclei": [{"nucleus": "²H of atom 152", "is": "an H on metal", "neighbours_(and_how_many_O_each_metal_has)": "Zn at 1.63 Å (3 O), Zn at 1.66 Å (3 O); nearest O at 2.32 and 2.59 Å", "C_Q_MHz": {"r²SCAN": 0.073, "LAK": 0.075, "HSE06": 0.076}, "η": {"r²SCAN": 0.44, "LAK": 0.44, "HSE06": 0.46}}, {"nucleus": "¹⁷O of atom 126", "is": "the most changed O within 4 Å", "neighbours_(and_how_many_O_each_metal_has)": "Zn at 1.88 Å (4 O), Zn at 1.91 Å (3 O), Zn at 1.97 Å (4 O)", "from_the_defect_Å": 2.32, "in_the_perfect_film": "Zn at 1.96 Å (4 O), Zn at 1.96 Å (4 O), Zn at 2.00 Å (4 O), Zn at 2.05 Å (4 O)", "moved_from_there_Å": 1.47, "in_the_perfect_film_in_r²SCAN": {"C_Q_MHz": -1.5, "η": 0.79}, "C_Q_MHz": {"r²SCAN": 5.09, "LAK": 4.83, "HSE06": 5.23}, "η": {"r²SCAN": 0.88, "LAK": 0.9, "HSE06": 0.87}}, {"nucleus": "⁶⁷Zn of atom 37", "is": "the nearest metal to an H on metal", "neighbours": "O at 1.97, 2.00 and 2.06 Å; H at 1.63 Å; nearest metal Zn at 2.89 Å", "from_the_defect_Å": 1.63, "in_the_perfect_film": "O at 1.96, 1.96, 2.03 and 2.08 Å; nearest metal Zn at 2.90 Å", "moved_from_there_Å": 0.23, "in_the_perfect_film_in_r²SCAN": {"C_Q_MHz": 17.9, "η": 0.58}, "C_Q_MHz": {"r²SCAN": -17.4, "LAK": -18.0, "HSE06": -18.3}, "η": {"r²SCAN": 0.99, "LAK": 0.98, "HSE06": 0.94}}, {"nucleus": "¹¹⁵In of atom 3", "is": "a metal with a share of the trapped electrons", "neighbours": "O at 2.03, 2.15 and 2.17 Å; nearest metal Zn at 2.50 Å", "from_the_defect_Å": 1.77, "in_the_perfect_film": "O at 2.01, 2.03, 2.06 and 2.10 Å; nearest metal Zn at 2.88 Å", "moved_from_there_Å": 0.28, "s_electrons_gained_in_r²SCAN": 0.16, "in_the_perfect_film_in_r²SCAN": {"C_Q_MHz": 285, "η": 0.67}, "C_Q_MHz": {"r²SCAN": -370, "LAK": -385, "HSE06": -393}, "η": {"r²SCAN": 0.64, "LAK": 0.61, "HSE06": 0.64}}, {"nucleus": "⁶⁷Zn of atom 23", "is": "a metal with a share of the trapped electrons", "neighbours": "O at 1.88, 1.97 and 2.13 Å; nearest metal In at 2.50 Å", "from_the_defect_Å": 1.91, "in_the_perfect_film": "O at 1.93, 1.95, 1.96 and 2.26 Å; nearest metal In at 2.88 Å", "moved_from_there_Å": 0.29, "s_electrons_gained_in_r²SCAN": 0.06, "in_the_perfect_film_in_r²SCAN": {"C_Q_MHz": 36.2, "η": 0.17}, "C_Q_MHz": {"r²SCAN": 25.6, "LAK": 25.8, "HSE06": 26.2}, "η": {"r²SCAN": 0.81, "LAK": 0.79, "HSE06": 0.81}}], "other_atoms_within_4_Å": {"columns": "the atom (and its neighbours), its distance from the defect in Å, C_Q in MHz in the perfect film in r²SCAN, the same here in r²SCAN, LAK and HSE06, and η here in r²SCAN", "rows": ["Zn 59 (3 O and 1 H, was 4 O) 1.66 13.0 15.5 16.1 16.1 0.52", "Zn 50 (3 O, was 4 O) 1.89 13.8 27.1 27.2 27.7 0.45", "Zn 39 (4 O) 2.53 18.5 32.9 33.7 33.6 0.64", "O 151 (In2Zn2) 2.59 -2.48 -2.78 -2.71 -2.86 0.90", "O 142 (In2Zn2) 2.66 -2.71 2.18 2.12 2.24 0.98", "O 141 (Zn3, was Zn4) 2.90 -2.80 4.27 4.02 4.38 0.41", "O 74 (InZn3) 2.90 1.62 -2.19 -2.02 -2.23 0.44", "O 119 (Zn4) 2.96 1.12 1.83 1.72 1.87 0.67", "O 114 (InZn3) 3.00 2.13 2.13 2.06 2.20 0.60", "O 102 (Zn3) 3.10 3.38 3.55 3.36 3.68 0.29", "O 109 (InZn3) 3.12 1.19 -1.43 -1.44 -1.47 0.48", "Zn 42 (4 O) 3.14 13.0 10.4 10.5 10.7 0.53", "O 112 (InZn3) 3.24 3.18 3.11 2.94 3.22 0.79", "O 135 (InZn3) 3.25 -2.09 -1.96 -1.91 -1.98 0.81", "O 146 (Zn4) 3.38 -2.34 2.67 2.60 2.69 0.31", "O 140 (InZn3) 3.42 1.30 -1.97 -1.89 -1.94 0.23", "In 16 (5 O) 3.52 294 263 260 278 0.94", "In 8 (6 O) 3.54 -218 -205 -206 -215 0.43", "Zn 71 (4 O) 3.55 25.6 25.4 25.7 25.9 0.60", "O 149 (In2Zn2) 3.65 -1.93 1.67 1.53 -1.81 0.97", "O 100 (In2Zn) 3.71 -3.05 -3.13 -2.99 -3.22 0.95", "O 133 (InZn3) 3.73 2.70 2.52 2.41 2.62 0.58", "Zn 65 (4 O) 3.78 12.7 12.5 12.8 12.8 0.93", "Zn 56 (4 O) 3.79 13.5 -12.9 -13.2 -13.5 0.68", "Zn 69 (4 O) 3.79 -22.3 -22.4 -22.7 -23.3 0.90", "O 130 (InZn3) 3.84 3.71 3.02 2.86 3.12 0.10", "O 125 (InZn2) 3.93 -2.13 2.59 2.39 2.76 0.94", "Zn 52 (4 O) 3.96 23.9 23.4 23.8 24.0 0.83"]}, "run_times": ["r²SCAN ground state, with core levels and field gradients, in VASP, 2 runs (153 atoms): 472 to 571 s each on 16 vCPUs (AMD EPYC).", "LAK ground state, with core levels and field gradients, in VASP (153 atoms): 542 s on 16 vCPUs (AMD EPYC).", "HSE06 ground state, with core levels and field gradients, in VASP (153 atoms): 2,566 s on 16 vCPUs (AMD EPYC)."]}